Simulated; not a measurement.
{"formula": "BaLuCo4O7", "space_group": "Pna2_1", "property": "magnetic ground state among collinear orders", "method": {"name": "r²SCAN+U (U = 2.3 eV on Co)", "program": "dft", "known_error": "On oxides and halides with a U in our tests, it told rightly whether a magnet has a net moment or is an antiferromagnet in 158 of 184, missed measured ordered moments by 0.3 μB on average, and gave an order to 10 of 11 that really have none. Its competing phases and elements may have used any of our builds. Put on one zero, their energies agreed within 0.13 meV per atom in nine of ten, but about one magnetic run in fifty ended in another state."}, "notes": ["The moments are spins alone, and a site's is that within a sphere whose radius is about 0.4 of its atom's shortest bond.", "A label such as Co1 counts that element's sites, in the structure's order.", "In our tests on oxides, the gap in r²SCAN with a U missed measured ones by 0.5 eV on average, and was about as often too wide as too narrow."], "caution": "Some of these results are doubtful; see the notes after them.", "structure": {"cell": {"a": 10.923, "b": 6.227, "c": 10.219}, "sites": [["Ba", "4a", 0.1657, 0.005, 0], ["Lu", "4a", 0.1725, 0.9959, 0.3751], ["Co", "4a", -0.0013, 0.5027, 0.9366], ["Co", "4a", 0.0824, 0.2366, 0.6817], ["Co", "4a", 0.0876, 0.7538, 0.6853], ["Co", "4a", 0.1715, 0.5016, 0.1854], ["O", "4a", 0.0017, 0.4892, 0.7422], ["O", "4a", 0.0092, 0.9934, 0.2393], ["O", "4a", 0.0664, 0.2198, 0.4979], ["O", "4a", 0.1069, 0.7261, 0.4967], ["O", "4a", 0.1648, 0.4572, 0.9976], ["O", "4a", 0.2425, 0.7779, 0.7817], ["O", "4a", 0.2455, 0.2788, 0.7209]], "relaxed_in": "r²SCAN+U (U = 2.3 eV on Co)", "starting_structure": "a calculated one from the Materials Project"}, "values": {"magnetic_order": "ferrimagnetic", "kind_of_order_is_decided_in_this_method": true, "net_moment_μB_per_formula_unit": 1.0, "magnetisation_T": 0.067, "site_moments_μB": {"Co1": 2.45, "Co2": 2.76, "Co3": -2.4, "Co4": -2.4, "O1": 0.11, "O2": 0.15, "O3": 0.22, "O6": -0.1, "O7": 0.14}, "list_of_orders": [{"order": "the ground state's order (spins opposed in all of the Co2–Co3 pairs at 3.04 Å, none of the Co3–Co4 pairs at 3.05 Å, none of the Co1–Co2 pairs at 3.06 Å and all of the Co1–Co3 pairs at 3.18 Å)", "energy_meV_per_magnetic_atom": -63}, {"order": "spins opposed in all of the Co2–Co3 pairs at 3.04 Å, none of the Co3–Co4 pairs at 3.05 Å, none of the Co1–Co2 pairs at 3.06 Å and none of the Co1–Co3 pairs at 3.18 Å", "energy_meV_per_magnetic_atom": -60}, {"order": "spins opposed in all of the Co2–Co3 pairs at 3.04 Å, none of the Co3–Co4 pairs at 3.05 Å, half of the Co1–Co2 pairs at 3.06 Å and half of the Co1–Co3 pairs at 3.18 Å", "energy_meV_per_magnetic_atom": -60}, {"order": "parallel spins", "energy_meV_per_magnetic_atom": 0}]}, "ground_state": {"method": "r²SCAN+U", "program": "dft", "energy_above_hull_meV_per_atom": 0}, "notes_on_the_results": {"notes": ["By their coarse meshes of k-points, the list's energies can be several meV off.", "Spins are opposed in all of the Co2–Co3 pairs at 3.01 Å and in none of the Co3–Co4 pairs at 3.05 Å.", "This is the lowest state found from 94 collinear starts. The list's distances and energies, per Co, are from rougher runs with fewer k-points, on the structure relaxed from parallel spins. With the two compared states relaxed and with the full k-points, this state lies 67 meV per Co below parallel spins. The list leaves out further states, from −60 up.", "The electrons with a U may settle in several states, and this is the lowest that a search found in this cell."]}}